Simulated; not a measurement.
{"material": "Pnnm NiSb₂(010) on P6₃/mmc Ti₃Al(0001)", "family": "joints between two conductors", "design": {"substrate": "Ti3Al", "film": "NiSb2", "fit": 1}, "method": "One abrupt interface between two stoichiometric slabs in vacuum, at 0 K, with the film strained to the substrate. Each crystal was relaxed beforehand in r²SCAN+rVV10 in VASP. The learned potential PET-MAD ranked its faces and endings, and with D3 chose the arrangement, and but for a ferromagnet set the film's thinning and inner displacements and each slab's far face, which DFT holds as they are. r²SCAN+rVV10 in our DFT code (PAW, 480 eV, dipole correction) relaxed up to 6 Å on each side of the interface, and the same atoms of each slab alone, for up to three pairs of endings. The values are those of the pair with the highest work of separation less what its two cuts cost in the potential.", "check_against_measurements": {"summary": "The works were compared with published values for 30 pairs. The 6 pairs of solid elements, whose values rest on estimated surface energies, were 0.27 J/m² off (root mean square), but the 24 of a metal on a carbide, nitride or boride, mostly measured as liquid drops and then raised by 28% (the median by which the solid metals' calculated surface energies exceed their liquids' measured surface tensions), were 1.3 J/m² too high on average, and their differences hardly beat predicting none (1.15 against 1.26 J/m²). The work functions of 41 faces, nearly all of elements, were 0.31 eV off, and 0.11 eV too low on average. Works between other compounds, and the distance, are unchecked. About a fifth of the library was added after this comparison: most of its magnets, ordered alloys and semimetals, every crystal of over 24 atoms, and those with Pr, Nd or a noble gas.", "properties": {"work of separation": {"bar": "missed, with an error in a change of 1.18 J/m², against a bar of 0.45 and 1.44 for predicting no change", "least_change_taken_as_resolved": "1.45 J/m²"}, "contact potential": {"bar": "missed, with an error in a change of 0.41 eV, against a bar of 0.30 and 0.82 for predicting no change", "least_change_taken_as_resolved": "0.45 eV"}}}, "warnings": ["Nothing tests whether the two crystals would react, or whether this interface could be grown. Other faces, endings or oxygen contents can give very different values."], "substrate": {"formula": "Ti3Al", "space_group": "P6_3/mmc", "lattice_lengths_A": [5.74, 5.74, 4.624], "face": "(0001)", "cells_in_the_ending": 1, "outer_planes_before_relaxing": "Ti₃Al, Ti₃Al at 2.3 Å", "bare_work_function_eV": 4.35}, "film": {"formula": "NiSb2", "space_group": "Pnnm", "lattice_lengths_A": [5.172, 6.294, 3.848], "face": "(010)", "cells_in_the_ending": 1, "outer_planes_before_relaxing": "Sb, Ni at 0.9 Å, Sb at 1.8 Å", "bare_work_function_eV": 4.84}, "fit": "6 cells of NiSb₂(010) on 4 of Ti₃Al(0001), with [100] along [1-100], in 114.2 Å² and 152 atoms; the film is strained by −0.5% and −3.9% in the plane and +1.9% along its normal", "values": {"work_of_separation_J_per_m2": 2.42, "shortest_distance_across_A": 2.6, "contact_potential_eV": 0.5}, "standard_errors": {}, "definitions": {"work_of_separation_J_per_m2": "The energy to part the interface into two relaxed slabs, with the film still strained.", "shortest_distance_across_A": "The shortest distance between an atom of the substrate and one of the film.", "contact_potential_eV": "The film's work function less the substrate's, on the bare faces that join."}, "search": ["the learned potential PET-MAD, with D3's dispersion, relaxed 32 placings, and has a work of separation of 2.53 J/m² for this one", "Ti₃Al ends, before relaxing and in one cell of its face, in Ti₃Al, Ti₃Al at 2.3 Å", "NiSb₂ ends, before relaxing and in one cell of its face, in Sb, Ni at 0.9 Å, Sb at 1.8 Å"], "other_endings": [], "bonding": "shortest distance across 2.60 Å (Sb–Ti, the film's atom first); contacts within 1.17 times their covalent radii and 0.7 Å of both atoms' shortest: Sb–Ti 13.1 per nm² at 2.60–3.11 Å, Sb–Al 2.6 per nm² at 2.97–2.99 Å, Ni–Ti 4.4 per nm² at 3.21–3.27 Å", "structure": {"cell_A": [[0.0, 9.943, 0.0], [-11.481, 0.0, 0.0], [0.0, 0.0, 35.84]], "symbols": "Ti Ti Ti Al Ti Ti Ti Al Ti Ti Ti Al Ti Ti Ti Al Ti Ti Ti Al Ti Ti Ti Al Ti Ti Ti Al Ti Ti Ti Al Ti Ti Ti Al Ti Ti Ti Al Ti Ti Ti Al Ti Ti Ti Al Ti Ti Ti Al Ti Ti Ti Al Ti Ti Ti Al Ti Ti Ti Al Ti Ti Ti Al Ti Ti Ti Al Ti Ti Ti Al Ti Ti Ti Al Sb Ni Sb Sb Ni Sb Sb Ni Sb Sb Ni Sb Sb Ni Sb Sb Ni Sb Sb Ni Sb Sb Ni Sb Sb Ni Sb Sb Ni Sb Sb Ni Sb Sb Ni Sb Sb Ni Sb Sb Ni Sb Sb Ni Sb Sb Ni Sb Sb Ni Sb Sb Ni Sb Sb Ni Sb Sb Ni Sb Sb Ni Sb Sb Ni Sb Sb Ni Sb Sb Ni Sb", "substrate_atoms": 80, "positions_from_the_learned_potential_A": [[-4.22, 0.87, 6.63], [-2.87, 3.21, 6.63], [-1.53, 0.88, 6.63], [-5.74, 3.31, 6.53], [-4.32, 4.13, 8.86], [-5.74, 1.68, 8.86], [-7.15, 4.13, 8.86], [-2.87, 1.66, 8.91], [-4.28, 0.85, 11.2], [-2.87, 3.28, 11.2], [-1.46, 0.85, 11.2], [-5.74, 3.31, 11.2], [-4.32, 4.08, 13.57], [-5.74, 1.66, 13.54], [-7.16, 4.08, 13.57], [-2.9, 1.64, 13.47], [-4.17, 0.78, 15.8], [-2.83, 3.17, 15.92], [-1.34, 0.85, 15.5], [-5.74, 3.23, 15.85], [-7.09, 5.85, 6.63], [-5.74, 8.18, 6.63], [-4.4, 5.85, 6.63], [-8.61, 8.28, 6.53], [-7.2, 9.1, 8.86], [-8.61, 6.66, 8.86], [-10.02, 9.1, 8.86], [-5.74, 6.63, 8.91], [-7.15, 5.82, 11.2], [-5.74, 8.25, 11.2], [-4.34, 5.82, 11.2], [-8.61, 8.29, 11.2], [-7.19, 9.07, 13.58], [-8.57, 6.65, 13.46], [-10.04, 9.03, 13.52], [-5.74, 6.59, 13.59], [-7.31, 5.73, 15.8], [-5.74, 8.14, 15.96], [-4.17, 5.73, 15.8], [-8.61, 8.22, 15.81], [-9.96, 0.87, 6.63], [-8.61, 3.21, 6.63], [-7.27, 0.88, 6.63], [-0.0, 3.31, 6.53], [-10.07, 4.13, 8.86], [-11.48, 1.68, 8.86], [-1.41, 4.13, 8.86], [-8.61, 1.66, 8.91], [-10.02, 0.85, 11.2], [-8.61, 3.28, 11.2], [-7.21, 0.85, 11.2], [-0.0, 3.31, 11.2], [-10.05, 4.09, 13.55], [-0.0, 1.73, 13.37], [-1.43, 4.09, 13.55], [-8.58, 1.64, 13.47], [-10.15, 0.85, 15.49], [-8.66, 3.17, 15.92], [-7.32, 0.79, 15.8], [-0.0, 3.28, 15.85], [-1.35, 5.85, 6.63], [-0.0, 8.18, 6.63], [-10.14, 5.85, 6.63], [-2.87, 8.28, 6.53], [-1.45, 9.1, 8.86], [-2.87, 6.66, 8.86], [-4.28, 9.1, 8.86], [-11.48, 6.63, 8.91], [-1.41, 5.82, 11.2], [-0.0, 8.25, 11.2], [-10.08, 5.82, 11.2], [-2.87, 8.29, 11.2], [-1.43, 9.03, 13.52], [-2.91, 6.64, 13.46], [-4.29, 9.07, 13.57], [-11.48, 6.63, 13.39], [-1.31, 5.88, 15.56], [-0.0, 8.26, 16.06], [-10.17, 5.88, 15.56], [-2.87, 8.22, 15.81], [-0.01, 3.07, 29.31], [-1.92, 4.21, 28.14], [-0.01, 5.74, 27.57], [-1.92, 3.1, 25.98], [-0.01, 6.68, 25.1], [-1.92, 5.29, 24.18], [-0.0, 2.77, 22.78], [-1.9, 4.18, 21.88], [-0.01, 5.58, 20.91], [-1.88, 3.02, 19.57], [-0.0, 6.64, 18.45], [-2.13, 5.25, 17.94], [-0.01, 8.04, 29.31], [-1.92, 9.19, 28.14], [-0.01, 0.77, 27.57], [-1.92, 8.07, 25.98], [-0.01, 1.71, 25.1], [-1.92, 0.32, 24.18], [-0.0, 7.75, 22.79], [-1.9, 9.16, 21.88], [-0.01, 0.61, 20.87], [-1.86, 8.0, 19.59], [-0.0, 1.74, 18.29], [-2.12, 0.28, 17.88], [-3.83, 3.07, 29.31], [-5.75, 4.21, 28.14], [-3.83, 5.74, 27.57], [-5.75, 3.1, 25.98], [-3.83, 6.68, 25.1], [-5.75, 5.29, 24.18], [-3.82, 2.82, 22.84], [-5.74, 4.21, 21.93], [-3.82, 5.6, 21.04], [-5.75, 3.13, 19.67], [-3.87, 6.75, 18.8], [-5.74, 5.37, 17.95], [-3.83, 8.04, 29.31], [-5.75, 9.19, 28.14], [-3.83, 0.77, 27.57], [-5.75, 8.07, 25.98], [-3.83, 1.71, 25.1], [-5.75, 0.32, 24.18], [-3.82, 7.79, 22.84], [-5.75, 9.18, 21.94], [-3.83, 0.63, 21.05], [-5.74, 8.1, 19.67], [-3.87, 1.75, 18.79], [-5.74, 0.36, 17.97], [-7.66, 3.07, 29.31], [-9.57, 4.21, 28.14], [-7.66, 5.74, 27.57], [-9.57, 3.1, 25.98], [-7.66, 6.68, 25.1], [-9.57, 5.29, 24.18], [-7.67, 2.81, 22.84], [-9.59, 4.18, 21.88], [-7.67, 5.59, 21.04], [-9.61, 3.01, 19.57], [-7.62, 6.75, 18.8], [-9.36, 5.25, 17.94], [-7.66, 8.04, 29.31], [-9.57, 9.19, 28.14], [-7.66, 0.77, 27.57], [-9.57, 8.07, 25.98], [-7.66, 1.71, 25.1], [-9.57, 0.32, 24.18], [-7.67, 7.79, 22.84], [-9.59, 9.16, 21.88], [-7.67, 0.63, 21.05], [-9.63, 8.0, 19.6], [-7.62, 1.75, 18.79], [-9.37, 0.28, 17.88]], "relaxed_positions_A": [[-4.22, 0.87, 6.63], [-2.87, 3.21, 6.63], [-1.53, 0.88, 6.63], [-5.74, 3.31, 6.53], [-4.32, 4.13, 8.86], [-5.74, 1.68, 8.86], [-7.15, 4.13, 8.86], [-2.87, 1.66, 8.91], [-4.28, 0.85, 11.2], [-2.87, 3.28, 11.2], [-1.46, 0.85, 11.2], [-5.74, 3.31, 11.2], [-4.32, 4.13, 13.57], [-5.74, 1.67, 13.57], [-7.16, 4.13, 13.57], [-2.91, 1.66, 13.47], [-4.15, 0.83, 15.84], [-2.82, 3.23, 15.8], [-1.37, 0.9, 15.57], [-5.74, 3.28, 15.84], [-7.09, 5.85, 6.63], [-5.74, 8.18, 6.63], [-4.4, 5.85, 6.63], [-8.61, 8.28, 6.53], [-7.2, 9.1, 8.86], [-8.61, 6.66, 8.86], [-10.02, 9.1, 8.86], [-5.74, 6.63, 8.91], [-7.15, 5.82, 11.2], [-5.74, 8.25, 11.2], [-4.34, 5.82, 11.2], [-8.61, 8.29, 11.2], [-7.21, 9.11, 13.57], [-8.56, 6.66, 13.49], [-10.06, 9.05, 13.53], [-5.74, 6.62, 13.56], [-7.26, 5.8, 15.83], [-5.74, 8.21, 15.86], [-4.22, 5.8, 15.83], [-8.62, 8.25, 15.79], [-9.96, 0.87, 6.63], [-8.61, 3.21, 6.63], [-7.27, 0.88, 6.63], [-0.0, 3.31, 6.53], [-10.07, 4.13, 8.86], [-11.48, 1.68, 8.86], [-1.41, 4.13, 8.86], [-8.61, 1.66, 8.91], [-10.02, 0.85, 11.2], [-8.61, 3.28, 11.2], [-7.21, 0.85, 11.2], [0.0, 3.31, 11.2], [-10.07, 4.1, 13.51], [-0.0, 1.72, 13.42], [-1.41, 4.1, 13.51], [-8.58, 1.66, 13.47], [-10.11, 0.9, 15.57], [-8.67, 3.23, 15.8], [-7.33, 0.83, 15.84], [-0.0, 3.32, 15.85], [-1.35, 5.85, 6.63], [-0.0, 8.18, 6.63], [-10.14, 5.85, 6.63], [-2.87, 8.28, 6.53], [-1.45, 9.1, 8.86], [-2.87, 6.66, 8.86], [-4.28, 9.1, 8.86], [-11.48, 6.63, 8.91], [-1.41, 5.82, 11.2], [0.0, 8.25, 11.2], [-10.08, 5.82, 11.2], [-2.87, 8.29, 11.2], [-1.42, 9.05, 13.53], [-2.92, 6.66, 13.49], [-4.27, 9.11, 13.57], [-11.48, 6.66, 13.41], [-1.34, 5.84, 15.58], [0.0, 8.21, 15.93], [-10.14, 5.84, 15.58], [-2.86, 8.25, 15.79], [-0.0, 2.94, 29.46], [-1.92, 4.08, 28.29], [-0.0, 5.61, 27.71], [-1.92, 2.97, 26.12], [-0.0, 6.55, 25.24], [-1.92, 5.16, 24.33], [-0.0, 2.65, 22.92], [-1.9, 4.05, 22.03], [-0.0, 5.44, 21.08], [-1.88, 2.95, 19.7], [-0.0, 6.52, 18.68], [-2.08, 5.19, 18.0], [-0.0, 7.91, 29.46], [-1.92, 9.06, 28.29], [-0.0, 0.64, 27.71], [-1.92, 7.94, 26.12], [-0.0, 1.58, 25.24], [-1.92, 0.19, 24.33], [-0.0, 7.63, 22.94], [-1.9, 9.03, 22.03], [-0.0, 0.46, 21.04], [-1.87, 7.92, 19.71], [-0.0, 1.54, 18.65], [-2.1, 0.2, 17.97], [-3.83, 2.94, 29.46], [-5.75, 4.08, 28.29], [-3.83, 5.61, 27.71], [-5.74, 2.97, 26.12], [-3.83, 6.55, 25.24], [-5.74, 5.16, 24.33], [-3.82, 2.68, 22.98], [-5.74, 4.07, 22.08], [-3.82, 5.44, 21.18], [-5.74, 3.04, 19.77], [-3.86, 6.6, 18.98], [-5.74, 5.3, 18.01], [-3.83, 7.91, 29.46], [-5.75, 9.06, 28.29], [-3.83, 0.64, 27.71], [-5.74, 7.94, 26.12], [-3.83, 1.58, 25.24], [-5.74, 0.19, 24.33], [-3.82, 7.66, 22.98], [-5.74, 9.06, 22.08], [-3.82, 0.49, 21.18], [-5.74, 8.0, 19.79], [-3.86, 1.62, 18.95], [-5.74, 0.28, 18.03], [-7.66, 2.94, 29.46], [-9.57, 4.08, 28.29], [-7.66, 5.61, 27.71], [-9.57, 2.97, 26.12], [-7.66, 6.55, 25.24], [-9.57, 5.16, 24.33], [-7.67, 2.68, 22.98], [-9.59, 4.05, 22.03], [-7.67, 5.44, 21.18], [-9.6, 2.95, 19.7], [-7.63, 6.6, 18.98], [-9.4, 5.19, 18.0], [-7.66, 7.91, 29.46], [-9.57, 9.06, 28.29], [-7.66, 0.64, 27.71], [-9.57, 7.94, 26.12], [-7.66, 1.58, 25.24], [-9.57, 0.19, 24.33], [-7.67, 7.66, 22.98], [-9.59, 9.03, 22.03], [-7.67, 0.49, 21.18], [-9.61, 7.92, 19.71], [-7.63, 1.62, 18.95], [-9.39, 0.19, 17.97]], "largest_force_eV_per_A": 0.031}, "run_times": ["structure search with the learned potential PET-MAD and D3 (152 atoms): 176 s on 16 vCPUs (AMD EPYC).", "r²SCAN+rVV10 relaxation of a slab in our DFT code, 3 runs (72 to 152 atoms): 120 to 1,237 s each on 16 vCPUs (AMD EPYC).", "r²SCAN+rVV10 single point of a slab in our DFT code, 3 runs (72 to 152 atoms): 93 to 564 s each on 16 vCPUs (AMD EPYC)."]}